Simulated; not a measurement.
{"material": "amorphous Ga₅₀Sn₂₃Zn₁₈Zr₉ oxide", "family": "amorphous oxide semiconductors", "design": {"base": "Ga", "second": "Zn", "second_percent": 18, "third": "Sn", "third_percent": 23, "fourth": "Zr", "fourth_percent": 9}, "nominal_atomic_percent": {"Ga": 19.46, "O": 61.09, "Sn": 8.95, "Zn": 7.0, "Zr": 3.5}, "method": "One cell of this glass, which learned potentials quenched from the melt and DFT then relaxed. One cell's values scatter about the glass's. Springs kept the hot anions from pairing. So fast a quench leaves more disorder than a real glass has, and the composition may really crystallise or unmix. VASP then calculated the cells in r²SCAN+rVV10 at one k-point, without spin. A cell counts as relaxed if no force is over 0.15 eV/Å. A learned potential proposes how the ions follow a strain or a field, and directions in which it slides are pinned. That can leave one cell's modulus a fifth too high. The moduli are Voigt's averages, an upper bound. Neighbours are counted within 1.32 times the cation's usual distance to its three nearest anions, and their means are over the cations. The mean bond length averages each kind of bond's median. The formation energy is from the elements' crystals and molecules, whose runs had their own cutoff and k-meshes, with no correction. The electrons' responses are plain r²SCAN's. ε∞ is from our DFT code, by perturbation theory on a 3×3×3 mesh, with the cells as VASP had relaxed them. The ions' part of κ is VASP's, with Born charges from a finite field at one k-point. The spectrum is VASP's, of independent electrons on a 3×3×3 mesh, with the empty bands raised by HSE06's shift. Tauc's line is fitted where α is 30,000 to 200,000 per cm, and no gap is given where it ends well below the cells' lowest transitions. The index is at 633 nm, from our DFT code's ε∞, with that spectrum's dispersion.", "check_against_measurements": {"summary": "Against measurements on dense films and bulk glasses of oxides and oxynitrides, this method's mean error, and its root-mean-square error in a change, were: density 1% low and 5% (45 cases); Young's modulus 18% low and 21% (29 cases); index 1% high and 3% (34 cases); dielectric constant κ 3% low and 37% (76 cases); Tauc gap 13% low and 23% (31 cases, and 1 with no value). Over amorphous materials of all sorts, they were 1% high and 2% for 50 bond lengths, and 1% high and 13% for 53 coordination numbers. No formation energy or thermal conductivity was compared. Those cases had ε∞ from VASP's finite field at one k-point, so the index and κ with our DFT code's ε∞ haven't been compared with measurements.", "properties": {"density": {"bar": "met", "least_change_taken_as_resolved": "12%"}, "Young's modulus": {"bar": "missed, with an error in a change of 21% (23% among films), against a bar of 11% and 64% for predicting no change", "least_change_taken_as_resolved": "26%"}, "refractive index": {"bar": "missed, with an error in a change of 4.1% among films, against a bar of 3.5% and 19% for predicting no change", "least_change_taken_as_resolved": "7%"}, "dielectric constant κ": {"bar": "missed, with an error in a change of 37% (45% among films), against a bar of 15% and 90% for predicting no change", "least_change_taken_as_resolved": "57%"}, "mean bond length": {"bar": "missed, with an error in a change of 2.7% among films, against a bar of 2% and 22% for predicting no change", "least_change_taken_as_resolved": "4%"}, "mean coordination number": {"bar": "missed, with an error in a change of 13% (15% among films), against a bar of 10% and 69% for predicting no change", "least_change_taken_as_resolved": "17%"}}}, "atoms_in_the_cell": {"Ga": 20, "O": 63, "Sn": 9, "Zn": 7, "Zr": 4}, "density_g_per_cm3": 5.579, "youngs_modulus_gpa": 120.978, "mean_coordination": 4.975, "mean_bond_length_angstrom": 1.984, "formation_energy_ev_per_atom": -2.047, "static_dielectric_constant": 13.537, "refractive_index": 2.013, "bulk_modulus_gpa": 104.834, "shear_modulus_gpa": 46.257, "electronic_dielectric_constant": 3.907, "hse06_gap_between_levels_at_gamma_ev": 3.146, "failures": [], "structure_from_the_learned_potential": {"cubic_cell_side_angstrom": 10.875, "positions_angstrom": {"Ga": [[5.485, 10.732, 9.385], [9.903, 3.869, 8.483], [8.089, 1.026, 0.484], [9.032, 10.659, 6.004], [1.51, 7.535, 10.846], [7.701, 1.611, 8.229], [0.365, 8.529, 4.864], [5.724, 7.015, 4.8], [2.755, 6.701, 3.325], [8.57, 7.633, 6.409], [3.173, 8.692, 8.589], [7.035, 10.154, 2.917], [6.864, 4.424, 2.907], [10.192, 6.244, 3.625], [1.473, 3.32, 7.067], [0.454, 8.802, 7.698], [8.81, 6.442, 9.216], [5.869, 7.327, 9.416], [4.962, 0.967, 1.362], [0.033, 0.945, 8.221]], "O": [[6.595, 9.049, 8.998], [0.829, 4.896, 7.898], [8.59, 3.74, 3.122], [0.461, 1.968, 3.979], [2.909, 8.849, 10.485], [0.934, 7.537, 6.339], [5.376, 4.328, 6.476], [3.635, 0.424, 2.602], [4.911, 10.352, 0.229], [5.089, 8.626, 5.408], [9.138, 10.4, 0.328], [9.151, 5.519, 7.386], [1.307, 5.712, 10.509], [5.099, 2.505, 0.475], [7.027, 6.593, 6.071], [7.067, 0.856, 9.774], [7.268, 4.967, 1.149], [6.976, 6.024, 8.791], [8.497, 1.051, 4.771], [9.563, 7.485, 4.851], [6.037, 0.09, 4.299], [5.683, 7.404, 0.428], [4.571, 9.945, 7.863], [3.151, 8.563, 3.058], [8.345, 7.534, 10.66], [2.892, 6.76, 1.389], [9.375, 6.269, 2.025], [2.291, 2.855, 0.198], [4.211, 1.271, 8.793], [7.75, 3.397, 5.689], [9.208, 2.431, 0.667], [10.541, 4.789, 4.678], [4.089, 6.131, 4.592], [5.555, 9.097, 2.605], [2.802, 4.63, 2.976], [8.164, 8.777, 2.527], [1.588, 1.491, 7.317], [0.916, 0.655, 1.346], [7.967, 3.383, 8.418], [10.646, 9.842, 6.16], [5.632, 3.362, 3.763], [6.575, 6.308, 3.271], [9.163, 0.682, 7.631], [6.844, 0.778, 1.851], [9.363, 8.0, 8.142], [0.235, 9.775, 3.468], [0.988, 7.038, 3.663], [3.841, 4.916, 10.373], [10.785, 2.412, 9.322], [2.174, 9.74, 7.496], [0.103, 10.163, 9.026], [2.176, 3.845, 5.459], [1.559, 7.541, 8.843], [7.831, 9.289, 6.03], [9.565, 4.959, 10.041], [4.311, 1.858, 5.722], [3.088, 3.809, 8.132], [10.397, 3.022, 6.705], [4.168, 7.091, 8.58], [6.536, 0.904, 7.01], [2.645, 10.679, 4.975], [0.39, 4.068, 1.714], [0.242, 8.498, 0.699]], "Sn": [[4.279, 9.893, 4.066], [3.883, 2.928, 9.845], [7.466, 7.052, 1.526], [9.279, 4.371, 1.142], [2.547, 5.657, 8.85], [2.36, 4.705, 1.009], [3.28, 0.511, 6.959], [1.521, 0.425, 3.234], [7.199, 4.81, 7.121]], "Zn": [[0.061, 5.834, 6.365], [6.173, 9.51, 6.879], [8.517, 9.273, 9.713], [1.156, 3.794, 3.674], [0.376, 10.301, 0.011], [0.395, 2.298, 0.404], [9.939, 9.202, 1.981]], "Zr": [[9.557, 2.866, 4.83], [4.17, 8.552, 1.17], [4.091, 4.07, 5.02], [6.36, 1.851, 5.27]]}}, "structure_relaxed_by_dft": {"cubic_cell_side_angstrom": 10.852, "positions_angstrom": {"Ga": [[5.476, 10.712, 9.368], [9.895, 3.869, 8.465], [8.076, 1.026, 0.501], [9.004, 10.63, 5.97], [1.503, 7.501, 10.827], [7.684, 1.613, 8.217], [0.378, 8.515, 4.836], [5.71, 7.008, 4.79], [2.75, 6.683, 3.322], [8.555, 7.606, 6.39], [3.159, 8.68, 8.571], [7.029, 10.132, 2.946], [6.826, 4.397, 2.882], [10.159, 6.22, 3.603], [1.463, 3.309, 7.048], [0.445, 8.778, 7.68], [8.794, 6.437, 9.196], [5.86, 7.314, 9.399], [4.962, 0.983, 1.376], [0.029, 0.933, 8.189]], "O": [[6.589, 9.036, 8.968], [0.824, 4.892, 7.876], [8.562, 3.723, 3.104], [0.459, 1.963, 3.959], [2.895, 8.845, 10.466], [0.963, 7.523, 6.315], [5.366, 4.309, 6.469], [3.628, 0.44, 2.614], [4.902, 10.334, 0.244], [5.061, 8.605, 5.423], [9.127, 10.375, 0.358], [9.132, 5.527, 7.355], [1.313, 5.671, 10.473], [5.117, 2.528, 0.486], [7.011, 6.57, 6.053], [7.059, 0.854, 9.769], [7.247, 4.955, 1.125], [6.952, 5.991, 8.777], [8.462, 1.04, 4.73], [9.552, 7.468, 4.835], [6.008, 0.089, 4.316], [5.652, 7.394, 0.434], [4.552, 9.922, 7.847], [3.126, 8.557, 3.057], [8.296, 7.534, 10.627], [2.879, 6.747, 1.384], [9.347, 6.261, 1.999], [2.304, 2.845, 0.196], [4.198, 1.274, 8.788], [7.731, 3.384, 5.677], [9.21, 2.427, 0.664], [10.513, 4.767, 4.664], [4.068, 6.122, 4.603], [5.542, 9.067, 2.622], [2.825, 4.605, 2.968], [8.137, 8.734, 2.543], [1.585, 1.486, 7.3], [0.966, 0.654, 1.329], [7.958, 3.386, 8.403], [10.631, 9.827, 6.137], [5.6, 3.329, 3.755], [6.543, 6.28, 3.258], [9.13, 0.669, 7.607], [6.835, 0.787, 1.878], [9.35, 7.999, 8.121], [0.23, 9.762, 3.441], [0.981, 7.016, 3.641], [3.854, 4.918, 10.352], [10.775, 2.404, 9.297], [2.15, 9.74, 7.496], [0.067, 10.131, 9.017], [2.159, 3.846, 5.44], [1.548, 7.519, 8.827], [7.805, 9.257, 5.988], [9.56, 4.959, 10.025], [4.285, 1.859, 5.721], [3.094, 3.804, 8.109], [10.368, 3.004, 6.688], [4.16, 7.072, 8.547], [6.501, 0.897, 7.015], [2.626, 10.658, 4.974], [0.399, 4.08, 1.716], [0.224, 8.468, 0.687]], "Sn": [[4.262, 9.87, 4.078], [3.9, 2.937, 9.828], [7.435, 7.04, 1.521], [9.261, 4.363, 1.134], [2.548, 5.648, 8.818], [2.367, 4.691, 1.008], [3.275, 0.513, 6.953], [1.527, 0.422, 3.225], [7.186, 4.8, 7.102]], "Zn": [[0.086, 5.825, 6.326], [6.168, 9.478, 6.883], [8.538, 9.275, 9.68], [1.158, 3.789, 3.654], [0.406, 10.272, 0.013], [0.404, 2.282, 0.394], [9.898, 9.181, 1.965]], "Zr": [[9.536, 2.852, 4.804], [4.154, 8.553, 1.177], [4.073, 4.064, 5.011], [6.335, 1.85, 5.271]]}}, "run_times": ["melt and quench on the learned potential PET-MAD-S 1.6, 6 runs (98 to 103 atoms): 4,525 to 9,113 s each on 4 vCPUs (AMD EPYC, Intel Xeon).", "r²SCAN response to a field in our DFT code, 4 runs (100 to 103 atoms): 28 to 30 s each on one H100."]}